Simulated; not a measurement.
{"material": "amorphous Hf₅₈Mg₄₂ oxide", "nominal_atomic_percent": {"Hf": 22.48, "Mg": 16.28, "O": 61.24}, "how_its_cells_were_made": "The learned potential PET-MAD-S 1.6 cooled 6 melts of about 98 atoms (starting temperature 4100 to 4400 K) at 90 to 280 K/ps, with its pressure corrected to DFT's, to 45% of their starting temperature, and then to 300 K in a few ps. VASP, in r²SCAN+rVV10 without spin, then relaxed each glass's atoms and volume at 0 K. Springs kept the hot anions from pairing. So fast a quench leaves more disorder than a real glass has, and the composition may really crystallise or unmix.", "cell": "Number 6 of 6. One cell's values scatter about the glass's.", "atoms_in_the_cell": {"Hf": 23, "Mg": 16, "O": 62}, "structure": {"method": "A learned potential's quench, last relaxed in r²SCAN+rVV10 by our DFT code.", "cubic_cell_side_angstrom": 10.574, "positions_angstrom": {"Hf": [[10.15, 2.65, 6.96], [3.06, 1.87, 8.4], [1.5, 2.72, 0.5], [6.65, 6.68, 5.36], [1.12, 5.28, 5.28], [7.66, 9.4, 10.47], [1.92, 10.39, 6.26], [2.48, 7.55, 7.41], [4.21, 4.34, 5.71], [5.64, 1.43, 0.53], [8.83, 7.12, 2.93], [1.96, 7.8, 0.67], [1.19, 2.18, 3.65], [6.37, 3.93, 8.11], [7.8, 0.48, 7.94], [6.32, 4.19, 2.81], [9.0, 9.9, 4.78], [8.61, 1.54, 2.25], [10.5, 4.98, 1.72], [4.56, 4.71, 0.05], [6.91, 1.62, 5.19], [5.27, 7.68, 1.14], [9.26, 5.83, 7.66]], "Mg": [[7.83, 6.21, 10.56], [4.12, 1.67, 3.97], [10.35, 0.35, 9.8], [3.2, 5.02, 2.87], [3.13, 10.44, 1.44], [4.35, 9.73, 9.16], [5.78, 10.06, 3.12], [5.93, 7.38, 8.21], [0.28, 9.98, 1.94], [9.08, 3.32, 10.11], [1.22, 8.3, 4.09], [0.01, 8.34, 9.0], [8.88, 4.3, 4.64], [3.92, 7.48, 4.39], [1.53, 5.01, 9.02], [5.35, 9.76, 6.48]], "O": [[0.77, 9.3, 0.02], [6.52, 7.7, 10.03], [0.36, 6.83, 1.48], [9.15, 0.03, 0.97], [7.5, 5.58, 3.85], [4.11, 8.08, 8.2], [5.29, 0.42, 4.9], [9.98, 2.7, 1.3], [6.09, 9.89, 1.03], [10.0, 8.73, 3.26], [5.25, 7.89, 5.85], [7.95, 7.94, 1.4], [4.82, 5.6, 4.09], [2.68, 8.6, 5.54], [9.38, 6.85, 9.32], [1.58, 3.86, 2.31], [1.38, 9.2, 7.83], [9.07, 9.72, 8.88], [8.97, 1.27, 6.0], [1.7, 6.92, 9.25], [5.47, 3.04, 4.48], [7.21, 0.89, 9.94], [9.35, 1.92, 8.69], [7.63, 6.86, 7.1], [8.59, 5.21, 1.55], [7.36, 10.14, 6.12], [8.61, 4.12, 6.58], [5.57, 3.1, 9.84], [6.99, 2.63, 1.53], [0.32, 4.33, 10.38], [7.98, 8.05, 4.53], [8.0, 4.61, 9.14], [3.49, 6.3, 1.07], [2.69, 3.65, 4.55], [1.43, 1.7, 7.04], [4.17, 3.19, 7.37], [6.26, 9.72, 8.41], [10.15, 5.58, 3.77], [2.03, 8.99, 2.37], [10.15, 0.91, 3.5], [3.76, 8.82, 0.31], [0.12, 3.37, 4.98], [7.58, 0.28, 3.53], [3.69, 0.22, 7.44], [5.99, 4.99, 6.42], [2.85, 3.73, 9.86], [4.59, 0.89, 2.26], [4.49, 3.72, 1.89], [0.16, 6.67, 6.4], [6.05, 5.68, 1.21], [0.44, 4.4, 7.56], [7.92, 2.89, 3.8], [5.3, 5.52, 8.96], [3.93, 0.93, 10.07], [6.67, 2.08, 7.19], [0.23, 9.69, 5.5], [5.12, 8.23, 3.0], [2.81, 5.67, 6.52], [2.14, 6.43, 3.98], [1.34, 1.5, 9.59], [1.67, 1.2, 1.83], [2.38, 0.91, 4.52]]}}, "density": {"method": "The volume that VASP's r²SCAN+rVV10 gave after the learned potential's quench.", "known_error": "It was 4% from the measured density (root mean square) in 45 oxide glasses and dense films.", "g_per_cm3": 7.7}, "thermal_conductivity": {"method": "Calculated by the harmonic theory of Allen and Feldman, in r²SCAN+rVV10 without spin, by our plane-wave PAW DFT code. That relaxed the cell's atoms again at its volume, to 0.003 eV/Å, and found its force constants by perturbation theory, at 500 eV and Γ. They were interpolated to 4×4×4 wavevectors, with the long-ranged forces of the Born charges. A mode's diffusivity sums its couplings to the others by the heat flux, and we gave that sum's delta function a Gaussian's standard deviation of 1.2 meV, which is four spacings of the lower half of the modes. The modes have Bose–Einstein statistics, and the structure is frozen at every temperature. Anharmonicity, the long free paths of sound waves, any electrons' heat and a film's interfaces are left out.", "known_error": "It usually reads low, and it failed its check on films. For about 55 bulk oxide glasses at room temperature, it gave a median 0.8 of the measured value, and 0.65 to 1.1 for eight in ten. About a quarter of those were measured as diffusivities, which we multiplied by our own heat capacities. For 19 oxide and nitride films the median was 0.8 too, but that range was 0.5 to 1.6, and it predicted the changes between one laboratory's films no better than assuming none. In–Zn and In–Ga–Zn oxides read 0.45 to 0.75, and no oxide of Hf or Zr could be checked. Other temperatures are nearly unchecked, and the cold values can be much lower still, as Si₃N₄'s was at 100 K.", "at_300_k_w_per_m_k": 0.886, "along_x_y_and_z_at_300_k_w_per_m_k": [0.849, 0.904, 0.906], "by_temperature_w_per_m_k": {"100 K": 0.409, "150 K": 0.59, "200 K": 0.725, "250 K": 0.82, "300 K": 0.886, "400 K": 0.967, "500 K": 1.01, "600 K": 1.04}}, "dielectric_response": {"method": "Perturbation theory in r²SCAN+rVV10 by our DFT code, on a shifted 2×2×2 mesh, with the ions' part from the harmonic modes at Γ. One soft mode can dominate that part in a cell.", "known_error": "These weren't themselves checked against measurements. In 356 oxide cells both constants were a median 2% above those of a method in VASP, whose static constant erred by about 25% against measured oxides. That one was 1.6 to 1.8 times too high for five of nine films with much La or Zr, and only 0.4 to 0.6 of the four highest measured constants, those of Nb₂O₅, SrTa₂O₆, LaLuO₃ and a bismuth borate.", "electronic_dielectric_constant": 3.93, "static_dielectric_constant": 19.2, "mean_born_charges_e": {"Hf": 4.79, "Mg": 2.16, "O": -2.34}}, "notes_on_the_results": {"remarks": ["1 of the 6 melts showed Bragg peaks at first, and ended amorphous only when cooled again, faster."]}, "run_times": ["r²SCAN+rVV10 relaxation, perturbation theory with a field and Allen–Feldman sums in our DFT code (101 atoms): 722 s on 16 vCPUs (AMD EPYC)."]}